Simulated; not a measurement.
{"formula": "W3Mo13", "space_group": "Amm2", "property": "plasma frequency and Fermi velocity", "method": {"name": "r²SCAN", "program": "The DFT code and BoltzTraP2 26.3.1", "known_error": "In our tests on 28 metals, its plasma frequencies missed the measured ones by 13% in the median and were mostly too high, most of all in the magnets Fe and FeSn, at 1.7 and 2.6 times the measured."}, "notes": ["The sums over the Fermi surface are at 300 K, without spin–orbit coupling. The plasma frequency is Drude's, unscreened. All electrons are taken to have one mean free path λ, which isn't calculated. Correlations that make electrons heavier are left out."], "caution": "Some of these results are doubtful; see the notes after them.", "values": {"plasma_frequency_eV": 7.19, "rms_fermi_velocity_1e5_m_per_s": 7.85, "resistivity_times_mean_free_path_1e-16_ohm_m2": 8.34, "lowest_plasma_frequency_eV": 7.18, "highest_plasma_frequency_eV": 7.2, "resistivity_times_mean_free_path_along_best_axis_1e-16_ohm_m2": 8.28, "resistivity_times_mean_free_path_along_worst_axis_1e-16_ohm_m2": 8.39}, "structure": {"cell": {"a": 6.304, "b": 8.923, "c": 8.923}, "sites": [["W", "2a", 0, 0, 0], ["W", "4c", 0.2502, 0, 0.2508], ["Mo", "2a", 0, 0, 0.5009], ["Mo", "2b", 0.5, 0, 0.0002], ["Mo", "2b", 0.5, 0, 0.5007], ["Mo", "4c", 0.2502, 0, 0.7504], ["Mo", "4d", 0, 0.2497, 0.7505], ["Mo", "4e", 0.5, 0.2496, 0.7505], ["Mo", "8f", 0.2502, 0.2498, 0.5006]], "relaxed_in": "r²SCAN", "starting_structure": "a calculated one from the Alexandria database"}, "ground_state": {"method": "r²SCAN", "program": "dft", "energy_above_hull_meV_per_atom": 3, "magnetic_order": "none"}, "notes_on_the_results": {"notes": ["The plasma frequency is 7.20 eV along c, 7.18 along a and 7.18 along b, with a root mean square of 7.19. On their own k-mesh, these sums have 0.50 states per eV and atom at the Fermi level.", "The resistivity times λ is 8.28 × 10⁻¹⁶ Ω m² along c, 8.35 along b and 8.39 along a, with a harmonic mean of 8.34.", "A check of the slopes at some points suggests that the interpolation makes the plasma frequency about 3% too low."]}, "run_times": {"this_property": ["r²SCAN single point with band energies, 43 runs (16 atoms, 200 k-points): from 19 s (bands at 63 k-points) to 1.8 min (bands at 757 k-points) on 16 vCPUs, summing to 55 min.", "BoltzTraP2, band interpolation and Boltzmann transport, 5 runs (16 atoms, 13 bands): from 10 s (63 irreducible k-points) to 40 s (2,538 irreducible k-points) on 4 vCPUs (Intel Xeon), summing to 89 s.", "BoltzTraP2, band interpolation and Boltzmann transport, 2 runs (16 atoms, 13 bands): 2.8 min (6,945 irreducible k-points) and 13 min (14,383 irreducible k-points) on 32 vCPUs.", "Together these used 23 vCPU-hours."]}}